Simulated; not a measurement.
{"formula": "Ti8ZnBi2", "space_group": "C2/m", "property": "altermagnetism and spin splitting", "method": {"name": "r²SCAN", "program": "dft", "known_error": "Its classing of a given order agreed with a second analysis for all 137 antiferromagnets in our tests, so it is as sure as the calculated order and structure."}, "notes": ["The values leave out spin–orbit coupling.", "The remaining notes are on the crystal's structure and ground state.", "r²SCAN can give a metal moments that are too large, or that the real one lacks, and can choose the wrong order."], "caution": "The crystal's structure or ground state is in some doubt; see the notes after the results.", "structure": {"cell": {"a": 15.955, "b": 3.84, "c": 7.102, "beta": 110.06}, "sites": [["Ti", "4i", 0.0759, 0, 0.4429], ["Ti", "4i", 0.1717, 0, 0.926], ["Ti", "4i", 0.366, 0, 0.8026], ["Ti", "4i", 0.4592, 0, 0.2424], ["Zn", "2a", 0, 0, 0], ["Bi", "4i", 0.2907, 0, 0.3386]], "relaxed_in": "r²SCAN", "starting_structure": "a calculated one from the Alexandria database"}, "values": {"is_altermagnet": false, "largest_spin_moment_within_a_sphere_μB": 0.94}, "ground_state": {"method": "r²SCAN", "program": "dft", "energy_above_hull_meV_per_atom": 62, "magnetic_order": "antiferromagnetic"}, "notes_on_the_results": {"notes": ["In the calculated order, spins are opposed in all of the Ti3–Ti4 pairs at 2.91 Å and in all at 2.96 Å. An element's sites are numbered as they come in the structure. The real crystal's pattern can be another.", "It isn't an altermagnet, since a translation takes one spin's atoms to the other's, which makes the two spins' bands the same at every k-point. None of the orders that were searched is one.", "The remaining notes are on the crystal's structure and ground state.", "In its magnetic order, a distortion strains the crystal by up to 0.3% and shifts atoms by up to 0.01 Å, which is averaged out in the structure that is given."]}}